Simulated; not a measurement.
{"film": "amorphous In–Hf oxide (In:Hf = 5:1)", "defect": "an oxygen vacancy", "series": "Oxygen vacancies in amorphous In–Hf oxide (In:Hf = 5:1), from site to site", "method": "Plane-wave PAW DFT in our DFT code, at the one k-point (¼, ¼, ¼) and at the film's own fixed lattice. r²SCAN found the structures, with the middle of a smooth cutoff at 330 eV in the searches and then at 540 eV. HSE06, DD-PBE0 and HISS are single points at those structures, at 510 eV. DD-PBE0 has 1/ε∞ = 0.243 of exact exchange, by the film's calculated ε∞, and HISS is a double range-separated hybrid. An even number of electrons was relaxed without spin, and then tested for a lower magnetic state in r²SCAN, but in the hybrids only at saddles with a narrow gap. \"HSE06, relaxed\" is no single point, but has each structure converged again in HSE06. At each charge DFT relaxed starting structures about the site, and for a full shell that stayed there a learned potential proposed more. The lowest form at the site was taken, which needn't be the lowest in the cell. Where hops were searched, it then settled, step by step, into any lower minimum that it reaches with its electrons kept, either over less than 0.2 eV or, if that minimum is no hop away, by a way no higher than its lowest hop. Values are for the settled form unless they say otherwise. A vacancy lies at that O site of the perfect film which is left over when all O are matched to those by the least movement, so it can move while trapped electrons stay on some of the same metals. An ionised one often settles at another site, and its main level then includes that move. Annealing, which wasn't done, would let an ionised one find lower sites and the glass close up further about it, and so raise its levels. Where no other start held two electrons, some moved metals or an O by 1 to 3 Å to make room for them, and how fast such a form arises is unknown. A formation energy has the Fermi level at the conduction edge, counts O from ½O₂ and H from ½H₂ at rest, and has Kumagai and Oba's correction for a charge's images. A level (q/q′) is the Fermi level at which those charges tie. Levels are counted from the same method's conduction edge in the perfect cell, with its atoms at rest, so a negative one is in the gap and a positive one in the band. That edge is at Γ, from a 2×2×2 mesh. Electrons that spread over more than a quarter of the atoms are the band's, and give no value. Atoms' shares and charges, lengths and harmonic wavenumbers are r²SCAN's. A free energy adds the ideal gas and three modes for each atom that comes or goes, and no other change in the film's vibrations or edges. To see whether the glass itself had relaxed, each full shell's form was undone, with any missing O put back in the best of up to 25 holes. A form one hop away wasn't, and may include such a gain. It's the end of one of the lowest few hops, and others may end lower. A metal counts as bonded to O and to H within 2.65 and 2.45 Å for In and 2.75 and 2.45 Å for Hf. A bond to O is broken or made if it passes that by 0.15 Å on both sides. Coordinates are in Å from the O, the vacant site, the H or the middle of two H.", "film's_making": "The film is modelled by 6 cubic and periodic cells of 155 atoms, with no surface and no hydrogen of their own. They're fully oxidised (In at +3, Hf at +4), so no cation dopes them, and they have no carriers. A learned potential cooled each from a melt, at 30 K/ps from 1,900 to 700 K, at no pressure. Its cations began mixed at random, and cells so small can't show whether they would separate. 5 more of this film's cells were dropped for beginning to crystallise. r²SCAN relaxed the cells to zero pressure, though a cube keeps a shear stress, mostly of 1 to 2 GPa, and aged them: it put a vacancy (neutral, and +2) or a proton at each O, or a hydride beside each metal atom, relaxed, undid that and relaxed again, and kept forms that were over 0.04 eV lower with no O–O or metal–metal bond. A wider search can still find lower ones. A sputtered or ALD film isn't made so, and its structure may differ.", "known_errors": "A random sample of defects was repeated, across some tens of amorphous oxides of In or Sn with various other cations. At the same structures, 34 r²SCAN levels differed in VASP by 0.03 eV, and 70 formation energies by 0.05 (root mean squares; 2 and 4% of the gap). From each method's conduction edge, 136 levels lay on average 0.53 eV higher in r²SCAN than in the RPA with G₀W₀'s edge, and 0.38 higher in HSE06 (20 and 14% of G₀W₀'s gap). DD-PBE0's and HISS's differed from the RPA's by 2 and 4% of it (root mean squares), though their gaps are 19 and 23% wider. None of those was a one-electron level, or that of a hydroxyl's own search. The following tests are of the same methods in amorphous In–Ga–Zn oxides, and not in this film. At 34 sites r²SCAN's search was repeated with twice the effort and another seed. Of their 60 forms, 49 kept their energy within 0.05 eV. Seven came out lower, by up to 0.4 eV (about 30% of r²SCAN's gap), and four higher, by up to 0.75. Forms in five compositions were relaxed again in cells eight times as large, in r²SCAN at the lower cutoff and with no new search. Some bare vacancies then gave their electrons to the band, and fell by 0.4 to 1.5 eV (30% of r²SCAN's gap or more), so the small cell can hold forms that a film wouldn't. They were all three neutral ones whose filled level lay within 0.3 eV of the conduction edge, three of 13 from there to 0.7, and seven of nine at +1 within 0.6, but none of 13 deeper forms. With electrons kept at the defect, 39 levels moved by 0.05 eV (root mean square; 4% of that gap), and 81 formation energies by 0.06, but 20 others, in which more than five atoms move over 0.5 Å, by 0.18 (15%). Where the ionised vacancy barely stays at its site, how far it settles depends on the search. ", "lab_check": "Nothing that this method gives for defects in this film has been checked against measurements. Against six measured amorphous oxides with Sn or Mg, HSE06's gaps were on average 31% too narrow, and HISS's and DD-PBE0's 12 and 15% off (root mean squares). What follows is of the same method in oxides of In, Ga and Zn alone. We found no measured thermodynamic level or formation energy of this defect in an amorphous film, so those and their trends with composition are unchecked. In crystalline ZnO, each method makes the vacancy deep, with no stable +1 charge, as is observed. Its filled level's depth there was 32% (1.0 eV) less than its absorption peak's energy in HSE06, which misses our bar of 0.8 eV, and 9 to 11% less in DD-PBE0 and HISS. With no bar set, 53 neutral vacancies' filled levels in amorphous InGaZnO₄ were compared with the mean optical depths of states in two sorts of transistor, which were put down to vacancies only by comparison with DFT. On average HSE06's were 17 and 31% too shallow, DD-PBE0's 36 and 13% too deep, and HISS's within 15%. HSE06's gap of amorphous InGaZnO₄ is 21% under measured ones, and DD-PBE0's and HISS's are 8 to 9% over.", "cell": {"atoms": "In50 Hf10 O95", "side_Å": 12.74, "film's_density_g/cm³": 7.47}, "site": "cell 4, site 87 (In3), an O that was chosen at random, apart from its cell's others", "that_O_in_the_perfect_film": {"its_metals_(and_how_many_O_each_has)": "In at 2.00 Å (4 O), In at 2.10 Å (6 O), In at 2.23 Å (5 O)", "Bader_charge_e": -1.27, "electron's_potential_energy_over_the_mean_at_O_eV": 0.0, "atoms_within_3.5_Å_xyz": "O 0.00 0.00 0.00; In -0.69 1.43 -1.22; In -1.37 -1.57 -0.26; In 2.02 0.14 0.93; O -0.45 -2.42 1.61; O 2.23 -1.85 0.66; O 1.30 1.21 2.46; O 0.08 -2.90 -1.11; O -2.37 2.08 -0.20; O 2.71 1.63 -0.35; O -2.76 -0.82 1.43; O -2.13 -1.31 -2.24; O 0.23 3.24 -0.96"}, "cell's_gap_eV": {"r²SCAN": 1.6, "HSE06": 2.51, "DD-PBE0": 3.15, "HISS": 3.37, "HSE06, relaxed": 2.57}, "calculated_static_permittivity_in_the_correction": 18.2, "charges": [{"charge": "+2", "starting_structures": "25, of which 8 went to another place or bonding", "has_settled_at_another_O_site": {"its_metals_(and_how_many_O_each_has)": "In at 2.09 Å (5 O), In at 2.12 Å (6 O), In at 2.13 Å (6 O)", "Bader_charge_e": -1.29, "electron's_potential_energy_over_the_mean_at_O_eV": 0.33}, "from_the_chosen_site_Å": 4.82, "film's_change": {"furthest_move": "O by 2.68 Å", "move_over_0.5_Å": "3 O and 5 In", "bonds_broken": "6 In–O", "bonds_made": "8 In–O"}, "atoms_within_3.5_Å_xyz": "O 1.25 0.73 0.87; In 1.29 -0.35 -1.78; In -1.75 -1.67 -0.44; In 0.05 2.52 0.82; O -0.11 -2.05 -1.82; O 0.11 1.33 -2.43; O -1.80 2.19 -0.05; O -0.63 -2.82 0.89; O 2.34 -1.89 -0.71; O -2.80 -0.76 1.25; O -2.57 -0.45 -1.85; In 1.25 0.48 3.05; In -2.13 1.66 -2.11; In 3.26 1.08 0.30", "formation_energy_eV": {"r²SCAN": 2.63, "HSE06": 2.62, "DD-PBE0": 3.22, "HISS": 3.54, "HSE06, relaxed": 2.62}, "of_which_the_images'_correction_in_r²SCAN_eV": 0.32, "a_lower_form_one_hop_away": {"hop": "the vacancy moves", "barrier_in_r²SCAN_eV": 0.75, "formation_energy_eV": {"r²SCAN": 2.38, "HSE06": 2.5, "DD-PBE0": 3.08, "HISS": 3.57, "HSE06, relaxed": 2.54}}, "formation_energy_at_the_chosen_site,_before_it_settles_eV": {"r²SCAN": 3.63, "HSE06": 3.64, "DD-PBE0": 4.24, "HISS": 4.62, "HSE06, relaxed": 3.67}}, {"charge": "+1", "starting_structures": "4", "trapped_electrons": {"of_the_highest_filled_level": "In with 3 O has 30% (and gains 0.49 e), In with 5 O has 9% (and gains 0.18 e)", "closest_of_those_metals": "In–In at 3.05 Å, against 3.22 in the perfect film"}, "film's_change": {"furthest_move": "In by 0.52 Å", "move_over_0.5_Å": "1 In"}, "trapped_electrons'_Kohn–Sham_level_eV": {"r²SCAN": -1.33, "HSE06": -1.93, "DD-PBE0": -2.56, "HISS": -2.6, "HSE06, relaxed": -1.84}, "formation_energy_eV": {"r²SCAN": 3.22, "HSE06": 3.2, "DD-PBE0": 3.5, "HISS": 3.87, "HSE06, relaxed": 3.22}, "of_which_the_images'_correction_in_r²SCAN_eV": 0.08}, {"charge": "0", "starting_structures": "26", "trapped_electrons": {"of_the_highest_filled_level": "In with 3 O has 25% (and gains 0.72 e), In with 5 O has 13% (and gains 0.38 e)", "closest_of_those_metals": "In–In at 2.78 Å, against 3.22 in the perfect film"}, "film's_change": {"furthest_move": "In by 0.48 Å"}, "atoms_within_3.5_Å_xyz": "In -0.69 1.17 -1.03; In -1.37 -1.44 -0.36; In 2.42 0.24 1.19; O 0.98 1.02 2.33; O -0.42 -2.22 1.56; O 2.25 -1.71 0.68; O 0.13 -2.76 -1.08; O 0.26 3.04 -0.86; O 2.77 1.62 -0.28; O -2.32 2.26 -0.18; O -2.82 -0.75 1.47", "trapped_electrons'_Kohn–Sham_level_eV": {"r²SCAN": -1.1, "HSE06": -1.69, "DD-PBE0": -2.32, "HISS": -2.25, "HSE06, relaxed": -1.77}, "formation_energy_eV": {"r²SCAN": 2.39, "HSE06": 2.11, "DD-PBE0": 2.12, "HISS": 2.41, "HSE06, relaxed": 2.11}}], "level_(+2/0)_from_the_conduction_edge_eV": {"r²SCAN": -0.12, "HSE06": -0.25, "DD-PBE0": -0.55, "HISS": -0.56, "HSE06, relaxed": -0.25}, "that_level_with_the_lower_forms_one_hop_away_eV": {"r²SCAN": 0.01, "HSE06": -0.19, "DD-PBE0": -0.48, "HISS": -0.58, "HSE06, relaxed": -0.21}, "stable_charge_at_the_conduction_edge,_before_any_hop": {"r²SCAN": "0", "HSE06": "0", "DD-PBE0": "0", "HISS": "0", "HSE06, relaxed": "0"}, "those_methods_agree_on_it": true, "levels_with_every_charge_at_the_chosen_site_eV": {"(+2/0)": {"r²SCAN": -0.62, "HSE06": -0.76, "DD-PBE0": -1.06, "HISS": -1.11, "HSE06, relaxed": -0.78}, "(+2/+1)": {"r²SCAN": -0.41, "HSE06": -0.44, "DD-PBE0": -0.74, "HISS": -0.75, "HSE06, relaxed": -0.45}, "(+1/0)": {"r²SCAN": -0.83, "HSE06": -1.08, "DD-PBE0": -1.38, "HISS": -1.46, "HSE06, relaxed": -1.11}}, "correlation_energy_U_there,_the_second_electron's_level_less_the_first's_eV": {"r²SCAN": -0.42, "HSE06": -0.64, "DD-PBE0": -0.64, "HISS": -0.71, "HSE06, relaxed": -0.66}, "notes": ["In r²SCAN, the other charge is the stable one after that hop."], "note_on_the_runs": "A run of rough relaxations has up to four, with the time of all and the steps of the longest.", "run_times": ["rough r²SCAN relaxations of a search, in our DFT code, 28 runs (154 to 155 atoms): 69 to 1,790 s each on 4 vCPUs (AMD EPYC, Intel Xeon).", "relaxations with a learned potential, and not DFT, 2 runs (154 atoms): 5 to 7 s each on one shared H100.", "r²SCAN relaxation and single point, in our DFT code, 5 runs (154 to 155 atoms): 256 to 954 s each on 8 vCPUs (AMD EPYC).", "single points in HSE06, DD-PBE0, HISS, with the search for lower states, in our DFT code, 5 runs (154 to 155 atoms): 46 to 169 s each on one H100.", "HSE06 relaxation and single point, in our DFT code, 5 runs (154 to 155 atoms): 23 to 60 s each on one H100.", "the molecule O₂ in each method, in our DFT code (2 atoms): 53 s on one H200.", "r²SCAN force constants by finite differences, in our DFT code (155 atoms): 209 s on 8 vCPUs (AMD EPYC).", "single points in r²SCAN, HSE06, DD-PBE0, HISS, with the search for lower states, in our DFT code (155 atoms): 185 s on one H100.", "single points in HSE06, with the search for lower states, in our DFT code (155 atoms): 44 s on one H100."]}